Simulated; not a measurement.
{"molecule": "NbH2", "what": "How niobium dihydride ionises, takes up an electron and breaks into ions, in the gas", "formula": "H2Nb", "about": "Each species is calculated as one molecule in vacuum, in its lowest form found. Molecules are chosen to fill series, and some have never been made.", "series": ["The ions of MH2, in the gas", "The ions of NbX2, in the gas", "The ions of NbHₙ, in the gas", "Ions by the loss of H from MH2, in the gas", "Ions by the loss of X from NbX2, in the gas", "Ions by the loss of H from NbHₙ, in the gas"], "method": {"program": "PySCF 2.15.1, with density fitting. Our own code converges most of its orbitals, by direct minimisation, moves the atoms, and does some of its sums in a faster order.", "structures": "Relaxed in ωB97X-D3(BJ) and def2-TZVP (def2-SVP on C and H past 12 atoms), with core potentials beyond Kr, and with diffuse s and p functions for an anion. Differences of its forces gave the harmonic vibrations. Hirshfeld's charges and spins rest on spherical, spin-restricted Hartree–Fock atoms in their ground configurations, with fractional fillings.", "search": "A neutral's shapes, conformers and spins were searched with the learned potential OrbMol-v2, and then with DFT. Each ion was relaxed in its likely spins, first in def2-SVP, from the neutral's structure, from forms that the potential proposed and, with up to 8 atoms, from stretched and bent ones. It's the lowest form that any start reached, even if its bonds changed. Other isomers weren't searched for, and may lie lower.", "energies": "Differences of single points on those structures, with all electrons and scalar relativity (X2C), in x2c-TZVPPall with diffuse s, p and d functions (on H, x2c-TZVPall with a diffuse s). Each electronic state is the lowest found in ωB97X-D3(BJ), and the other methods start from it. Open shells are unrestricted, and so is a singlet where that was found to lower it. The main method is ωB97M-V, whose VV10 term is added after convergence, and B2GP-PLYP is a double hybrid. Each species has the spin that is lowest in ωB97M-V, unless all three other functionals put another lower. PBE0, and r²SCAN more so, tend to spread a hole or an extra electron too widely, which makes such ions too stable. An anion counts only if it holds its electron, in ωB97M-V and at its own structure, since the energy of one that doesn't depends on the basis.", "CCSD(T)": "On BHandHLYP's determinant of the same state, in x2c-QZVPPall with diffuse s to f functions (on H, x2c-TZVPPall with diffuse s and p). The empty orbitals are cut to the natural ones with fillings over about 10⁻⁴, and MP2 adds the rest. The valence is correlated, with the outer core of groups 1 to 12 and the filled d shell of groups 13 and 14. It isn't extrapolated to a complete basis.", "shared_terms": "Every method's value includes the same spin–orbit shift, from two-component X2C with Boettger's screening, in a split-valence basis, with 30% exact and 70% non-collinear Slater exchange, whose spin part is scaled where a transition metal's spin would otherwise change. In tests that scaling itself lowered a state by up to 0.14 eV (2% of an ionisation energy), and which states had it isn't recorded. The shift can also miss much of a degenerate level's lowering, which matters most in small radicals of heavy metals. Adiabatic values and thresholds are for 0 K, with the same unscaled zero-point energies. Vertical ones have none. An affinity is positive where the anion lies below the neutral."}, "checks_against_measurements": ["On 24 measured vertical ionisation energies of transition metals' compounds (d⁰ and d¹⁰ halides and oxides, metallocenes and two carbonyls), ωB97M-V is off by a mean of 0.22 eV (2.3%), which passes the limit of 5% that was set beforehand, as do its trends. It had no case like this one, so this counts as unchecked.", "On 23 measured adiabatic ionisation energies of transition metals' compounds (small oxides, carbonyls, Cp compounds and three monofluorides), ωB97M-V is off by a mean of 0.22 eV (2.9%), which passes the limit of 5% that was set beforehand, as do its trends. It had no case like this one, so this counts as unchecked.", "On 36 measured adiabatic electron affinities of transition metals' compounds (mostly oxides and carbonyls, with only two halides), ωB97M-V is off by a mean of 0.20 eV (9.8%), which passes the limit of 12% that was set beforehand, as do its trends. It had no case like this one, so this counts as unchecked.", "On 14 measured vertical detachment energies (two thirds of them of metal halides' closed-shell anions), ωB97M-V is off by a mean of 0.13 eV (2.7%), but that is too few to judge. It gave no value for 1 more. Its mean signed error is -2.0%, and its largest is 0.22 eV. Its differences between related molecules are 17% off, and 5 of the 5 that are clearly not zero have the right sign. The other methods' mean errors are PBE0-D3(BJ) 11.1% on 14, r²SCAN-D4 15.0% on 14, B2GP-PLYP-D3(BJ) 5.4% on 14, CCSD(T) 1.2% on 14.", "On 16 measured thresholds of dissociative ionisation (of halomethanes, three hydrides and three carbonyls), ωB97M-V is off by a mean of 0.25 eV (2.1%), which passes the limit of 3% that was set beforehand, as do its trends. It had no case like this one, so this counts as unchecked.", "Vertical affinities and the other thresholds have no check of their own."], "check_of_the_search": "120 of these molecules, of up to 25 atoms, were drawn at random and calculated again from other starts, with twice the search. Of 63 main-group ones, 59 kept their ionisation energies and adiabatic affinity within 0.05 eV (about 0.5% of an ionisation energy), and in 1 a value changed by over 0.2 eV or only one search found the ion. Of 57 with a transition metal, 54 kept their ionisation energies and adiabatic affinity within 0.05 eV (about 0.5% of an ionisation energy), and in none a value changed by over 0.2 eV or only one search found the ion.", "check_in_a_second_code": "Psi4 1.11 repeated ωB97M-V's single points for 56 small molecules drawn at random, from its own first guess and with no search for the electronic state. Of 99 adiabatic ionisation energies and affinities, 88 agree within 0.02 eV (about 0.2% of an ionisation energy, or 1% of an affinity), and 9 differ by over 0.1 eV. In 8 of those Psi4's total energies are the higher, as they would be if it stopped in a higher state. The median difference is 0.3 meV. ", "doubts": ["Some of these results are doubtful; see the notes after them."], "ionisation": {"vertical_ionisation_energy": {"eV": {"ωB97M-V": 7.53, "PBE0-D3(BJ)": 7.64, "r²SCAN-D4": 7.7, "B2GP-PLYP-D3(BJ)": 7.55, "CCSD(T)": 7.58}, "agreement": "They agree on its sign, and span 0.17 eV (2% of ωB97M-V's).", "of_which_eV": {"spin–orbit": 0.0}}, "adiabatic_ionisation_energy": {"the_ion_is": "rearranged", "eV": {"ωB97M-V": 7.02, "PBE0-D3(BJ)": 7.07, "r²SCAN-D4": 7.18, "B2GP-PLYP-D3(BJ)": 7.03, "CCSD(T)": 7.11}, "agreement": "They agree on its sign, and span 0.16 eV (2% of ωB97M-V's).", "of_which_eV": {"zero-point": 0.11, "spin–orbit": 0.0}}, "the_ion's_relaxation_from_the_neutral's_structure_in_ωB97M-V_eV": -0.62, "the_orbital_that_is_emptied_in_ωB97M-V": {"percent_on": {"Nb 4d": 56, "Nb 5s": 38, "beyond the free atoms' filled and partly filled shells": 4}, "rms_radius_Å": 1.6, "without_that_electron_it_is_a": "triplet"}, "notes": ["NbH2⁺ has 1 new H–H contact at a bonding distance (0.78 Å).", "A spectrum is unlikely to show the adiabatic value, since that form is so unlike the neutral, and a barrier may lie between them.", "In the search's def2-SVP, the lowest form with the neutral's bonds is a triplet 0.2 eV higher, which may not be a minimum."]}, "attachment": {"vertical_electron_affinity": {"eV": {"ωB97M-V": 0.83, "PBE0-D3(BJ)": 0.97, "r²SCAN-D4": 1.04, "B2GP-PLYP-D3(BJ)": 0.77, "CCSD(T)": 0.89}, "agreement": "They agree on its sign, and span 0.27 eV (33% of ωB97M-V's).", "of_which_eV": {"spin–orbit": -0.02}}, "adiabatic_electron_affinity": {"eV": {"ωB97M-V": 0.94, "PBE0-D3(BJ)": 1.05, "r²SCAN-D4": 1.11, "B2GP-PLYP-D3(BJ)": 0.86, "CCSD(T)": 0.99}, "agreement": "They agree on its sign, and span 0.25 eV (27% of ωB97M-V's).", "of_which_eV": {"zero-point": 0.05, "spin–orbit": -0.02}}, "anion's_vertical_detachment_energy": {"eV": {"ωB97M-V": 0.99, "PBE0-D3(BJ)": 1.11, "r²SCAN-D4": 1.17, "B2GP-PLYP-D3(BJ)": 0.93, "CCSD(T)": 1.03}, "agreement": "They agree on its sign, and span 0.24 eV (24% of ωB97M-V's).", "of_which_eV": {"spin–orbit": -0.01}}, "the_ion's_relaxation_from_the_neutral's_structure_in_ωB97M-V_eV": -0.06, "the_extra_electron's_orbital_in_the_relaxed_anion_in_ωB97M-V": {"percent_on": {"Nb 4d": 98}, "rms_radius_Å": 1.4, "without_that_electron_it_is_a": "quartet"}}, "breaking": {"a_threshold_is": "The least energy that an electron has to bring, for two parts at rest in their lowest forms. An ion can appear later than that, since no barrier or rate of breaking is calculated, and attachment happens only at the molecule's resonances, which aren't calculated either. A negative threshold means that the step gives out energy. To break a bond into neutrals or an ion pair, an electron usually has to excite the molecule first, which can take several eV more than the energy given. Only the breaks that are listed were calculated, and another, such as one within a ligand or the loss of H2 or HX, may need less.", "breaks": [{"parts": [{"species": "NbH", "name": "niobium monohydride", "spins": {"NbH": "quintet", "NbH⁺": "quartet", "NbH⁻": "quartet"}, "in_ωB97M-V_eV": {"adiabatic ionisation energy": 6.92, "adiabatic electron affinity": 0.72}}, {"species": "H", "name": "hydrogen atom", "spins": {"H": "doublet", "H⁺": "singlet", "H⁻": "singlet"}, "in_ωB97M-V_eV": {"adiabatic ionisation energy": 13.45, "adiabatic electron affinity": 0.76}}], "thresholds": [{"bond dissociation energy at 0 K": "NbH2 → NbH + H", "eV": {"ωB97M-V": 2.75, "PBE0-D3(BJ)": 2.57, "r²SCAN-D4": 2.62, "B2GP-PLYP-D3(BJ)": 2.65, "CCSD(T)": 2.72}, "agreement": "They agree on its sign, and span 0.18 eV (7% of ωB97M-V's).", "of_which_eV": {"zero-point": -0.15, "spin–orbit": 0.0}}, {"dissociative ionisation": "e⁻ + NbH2 → NbH⁺ + H + 2 e⁻", "eV": {"ωB97M-V": 9.68, "PBE0-D3(BJ)": 9.71, "r²SCAN-D4": 9.88, "B2GP-PLYP-D3(BJ)": 9.63, "CCSD(T)": 9.77}, "agreement": "They agree on its sign, and span 0.25 eV (3% of ωB97M-V's).", "of_which_eV": {"zero-point": -0.13, "spin–orbit": 0.0}, "dissociation_energy_of_NbH2⁺_into_these_in_ωB97M-V_eV": 2.66}, {"dissociative ionisation": "e⁻ + NbH2 → NbH + H⁺ + 2 e⁻", "eV": {"ωB97M-V": 16.2, "PBE0-D3(BJ)": 16.21, "r²SCAN-D4": 16.23, "B2GP-PLYP-D3(BJ)": 16.23, "CCSD(T)": 16.32}, "agreement": "They agree on its sign, and span 0.12 eV (1% of ωB97M-V's).", "of_which_eV": {"zero-point": -0.15, "spin–orbit": 0.0}, "dissociation_energy_of_NbH2⁺_into_these_in_ωB97M-V_eV": 9.19}, {"dissociative attachment": "e⁻ + NbH2 → NbH⁻ + H", "eV": {"ωB97M-V": 2.04, "PBE0-D3(BJ)": 2.05, "r²SCAN-D4": 2.09, "B2GP-PLYP-D3(BJ)": 2.04, "CCSD(T)": 1.88}, "agreement": "They agree on its sign, and span 0.21 eV (10% of ωB97M-V's).", "of_which_eV": {"zero-point": -0.16, "spin–orbit": -0.04}, "dissociation_energy_of_NbH2⁻_into_these_in_ωB97M-V_eV": 2.98}, {"dissociative attachment": "e⁻ + NbH2 → NbH + H⁻", "eV": {"ωB97M-V": 1.99, "PBE0-D3(BJ)": 1.99, "r²SCAN-D4": 1.94, "B2GP-PLYP-D3(BJ)": 2.14, "CCSD(T)": 2.0}, "agreement": "They agree on its sign, and span 0.20 eV (10% of ωB97M-V's).", "of_which_eV": {"zero-point": -0.15, "spin–orbit": 0.0}, "dissociation_energy_of_NbH2⁻_into_these_in_ωB97M-V_eV": 2.93}, {"ion pair": "e⁻ + NbH2 → NbH⁺ + H⁻ + e⁻", "eV": {"ωB97M-V": 8.91, "PBE0-D3(BJ)": 9.13, "r²SCAN-D4": 9.2, "B2GP-PLYP-D3(BJ)": 9.12, "CCSD(T)": 9.05}, "agreement": "They agree on its sign, and span 0.29 eV (3% of ωB97M-V's).", "of_which_eV": {"zero-point": -0.13, "spin–orbit": 0.0}}]}], "notes": ["In ωB97M-V the lowest dissociative ionisation here is e⁻ + NbH2 → NbH⁺ + H + 2 e⁻, at 9.68 eV. It's the lowest in the other methods too.", "In ωB97M-V the lowest dissociative attachment here is e⁻ + NbH2 → NbH + H⁻, at 1.99 eV. Another is lower in B2GP-PLYP-D3(BJ) and CCSD(T)."]}, "structures": [{"species": "NbH2", "spin": "quartet", "⟨S²⟩_in_ωB97M-V": 3.76, "spins_relaxed": ["doublet", "quartet"], "electronic_energies_of_other_low_spins_over_this_one_eV": {"doublet": {"ωB97M-V": 0.48, "PBE0-D3(BJ)": 0.54, "r²SCAN-D4": 0.49, "B2GP-PLYP-D3(BJ)": 0.47, "note": "This is a mixture of spins (⟨S²⟩ is 1.60 in ωB97M-V), so the pure doublet's gap may differ much."}}, "starts_relaxed": {"by the learned potential": 18, "by DFT": 10}, "in_ωB97X-D3(BJ)": {"parts": [{"part": "Nb", "count": 1, "Hirshfeld_charge_e": 0.41, "Hirshfeld_spin": 2.97}, {"part": "H", "count": 1, "distances_Å": {"Nb–H": 1.786}, "Hirshfeld_charge_e": -0.21, "Hirshfeld_spin": 0.02}, {"part": "H", "count": 1, "distances_Å": {"Nb–H": 1.799}, "Hirshfeld_charge_e": -0.2, "Hirshfeld_spin": 0.01}], "angles_degrees": {"H–Nb–H": [119]}, "zero_point_energy_eV": 0.251, "harmonic_wavenumbers_cm⁻¹": "606 1717 1720", "atoms_Å": "Nb 0.000 0.000 0.000; H -0.289 -1.755 0.159; H 1.432 0.715 0.820"}}, {"species": "NbH2⁺", "spin": "quintet", "⟨S²⟩_in_ωB97M-V": 6.0, "spins_relaxed": ["singlet", "triplet", "quintet"], "electronic_energies_of_other_low_spins_over_this_one_eV": {"triplet": {"ωB97M-V": 0.5, "PBE0-D3(BJ)": 0.59, "r²SCAN-D4": 0.56, "B2GP-PLYP-D3(BJ)": 0.51}}, "starts_relaxed": {"by the learned potential": 26, "by DFT": 20}, "in_ωB97X-D3(BJ)": {"parts": [{"part": "Nb", "count": 1, "Hirshfeld_charge_e": 0.86, "Hirshfeld_spin": 3.85}, {"part": "H", "count": 2, "distances_Å": {"Nb–H": 2.042}, "Hirshfeld_charge_e": 0.07, "Hirshfeld_spin": 0.08}], "angles_degrees": {"H–Nb–H": [22]}, "zero_point_energy_eV": 0.359, "harmonic_wavenumbers_cm⁻¹": "802 1186 3799", "atoms_Å": "Nb 0.000 0.000 0.000; H 1.052 -1.445 0.986; H 1.480 -0.810 1.151"}}, {"species": "NbH2⁻", "spin": "quintet", "⟨S²⟩_in_ωB97M-V": 6.01, "spins_relaxed": ["singlet", "triplet", "quintet"], "electronic_energies_of_other_low_spins_over_this_one_eV": {"triplet": {"ωB97M-V": 0.35, "PBE0-D3(BJ)": 0.46, "r²SCAN-D4": 0.42, "B2GP-PLYP-D3(BJ)": 0.37, "note": "This is a mixture of spins (⟨S²⟩ is 2.45 in ωB97M-V), so the pure triplet's gap may differ much."}}, "starts_relaxed": {"by the learned potential": 40, "by DFT": 20}, "in_ωB97X-D3(BJ)": {"parts": [{"part": "Nb", "count": 1, "Hirshfeld_charge_e": -0.4, "Hirshfeld_spin": 3.91}, {"part": "H", "count": 2, "distances_Å": {"Nb–H": 1.886}, "Hirshfeld_charge_e": -0.3, "Hirshfeld_spin": 0.04}], "angles_degrees": {"H–Nb–H": [121]}, "zero_point_energy_eV": 0.203, "harmonic_wavenumbers_cm⁻¹": "445 1377 1460", "atoms_Å": "Nb 0.000 0.000 0.000; H -0.364 -1.844 0.154; H 1.480 0.786 0.870"}}], "notes_on_the_results": {"doubts": ["The methods disagree on the spin of NbH⁻: the sextet is lower in PBE0-D3(BJ) and r²SCAN-D4, by up to 0.25 eV. The relaxed NbH⁻ is taken as the quartet in every method.", "In the reference determinant of B2GP-PLYP-D3(BJ), NbH⁻ is a mixture of spins (⟨S²⟩ is 4.09, against 3.75 for a pure quartet), which makes B2GP-PLYP-D3(BJ) less sure.", "The lowest state of NbH2⁺ at the neutral's structure differs from the neutral's by more than one electron's orbital, so a spectrum's first strong band may be another's."]}, "run_times": ["search over shapes, conformers and spins, with the learned potential OrbMol-v2, 2 runs (2 to 3 atoms): 9 to 16 s each on 4 vCPUs (AMD EPYC).", "ωB97X-D3(BJ) relaxations of a neutral species, with its vibrations, and its single points in four functionals and with spin–orbit coupling, and its ions at that structure, its Hartree–Fock orbitals and its dipole in small fields, in PySCF, 3 runs (1 to 3 atoms): 6 to 252 s each on 4 vCPUs (AMD EPYC).", "CCSD(T) in a quadruple-zeta basis, in PySCF, 9 runs (1 to 3 atoms): 4 to 90 s each on 4 vCPUs (AMD EPYC, Intel Xeon).", "search over the ions' shapes, conformers and spins, with the learned potential OrbMol-v2 (3 atoms): 15 s on 4 vCPUs (AMD EPYC).", "ωB97X-D3(BJ) relaxations of a cation, with its vibrations, and its single points in four functionals and with spin–orbit coupling, in PySCF, 3 runs (1 to 3 atoms): 4 to 245 s each on 4 vCPUs (AMD EPYC, Intel Xeon).", "ωB97X-D3(BJ) relaxations of an anion, with its vibrations, and its single points in four functionals and with spin–orbit coupling, in PySCF, 3 runs (1 to 3 atoms): 4 to 305 s each on 4 vCPUs (AMD EPYC)."]}